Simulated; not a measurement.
{"formula": "ScPSe4", "space_group": "P-1", "property": "effective masses", "method": {"name": "r²SCAN+rVV10 without spin–orbit coupling or phonons, as the bare bands' conductivity masses, averaged over each edge's carriers at 300 K", "program": "The DFT code and BoltzTraP2 26.3.1", "known_error": "In our tests against HSE06 with spin–orbit coupling, r²SCAN's mean masses were 8% off for the electrons of 12 semiconductors and 13% off for the holes of nine, which were mostly too light."}, "notes": ["A carrier's mass is the harmonic mean over directions.", "The distance to the next band is the least at one k-point, among the states within 0.1 eV of the edge.", "Coordinates of k are in the reciprocal axes of the conventional cell.", "The remaining notes are on the crystal's structure and ground state.", "The gap in r²SCAN+rVV10 is typically 20 to 30% too narrow, by our tests."], "values": {"electron_mass_mₑ": 0.85, "electron_masses_by_direction_mₑ": {"at 18° from a": 0.56, "at 16° from the normal to the ac plane": 0.66, "at 14° from the normal to the ab plane": 4.1}, "electron_mass_within_layers_mₑ": 0.62, "electron_density_of_states_mass_mₑ": 1.5, "effective_density_of_conduction_states_at_300_K_per_cm3": 4.7e+19, "conduction_bottom_at": "near k = (0.06, 0.04, 0.24)", "distance_to_the_next_conduction_band_eV": 0.69, "hole_mass_mₑ": 1.4, "hole_masses_by_direction_mₑ": {"at 11° from the normal to the ac plane": 0.65, "at 19° from c": 2.0, "at 16° from a": 6.7}, "hole_mass_within_layers_mₑ": 1.2, "hole_density_of_states_mass_mₑ": 2.7, "effective_density_of_valence_states_at_300_K_per_cm3": 1.1e+20, "valence_top_at": "near k = (−0.39, 0.03, 0.08)", "distance_to_the_next_valence_band_eV": 0.11}, "structure": {"cell": {"a": 6.527, "b": 6.796, "c": 6.942, "alpha": 84.5, "beta": 88.75, "gamma": 80.76}, "sites": [["Sc", "2i", 0.2047, 0.1929, 0.0652], ["P", "2i", 0.3113, 0.7704, 0.8079], ["Se", "2i", 0.0732, 0.0416, 0.7411], ["Se", "2i", 0.1122, 0.54, 0.7774], ["Se", "2i", 0.4127, 0.2597, 0.3739], ["Se", "2i", 0.4082, 0.7809, 0.1107]], "relaxed_in": "r²SCAN+rVV10", "starting_structure": "a calculated one from the Alexandria database"}, "ground_state": {"method": "r²SCAN+rVV10", "program": "dft", "energy_above_hull_meV_per_atom": 0, "magnetic_order": "none"}, "run_times": {"this_property": ["r²SCAN+rVV10 single point with band energies, 5 runs (12 atoms, 36 k-points): from 13 s (bands at 92 k-points) to 23 s (bands at 275 k-points) on 16 vCPUs (AMD EPYC), summing to 97 s.", "r²SCAN+rVV10 single point with band energies (12 atoms, 36 k-points, bands at 2 k-points): 16 s on 4 vCPUs (AMD EPYC).", "BoltzTraP2, band interpolation and Boltzmann transport (12 atoms, 4 bands, 598 irreducible k-points): 8 s on 4 vCPUs (AMD EPYC).", "Together these used 27 vCPU-minutes."]}}